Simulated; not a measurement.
{"formula": "CaCu2Au10", "space_group": "Fmmm", "property": "electric field gradients and quadrupole couplings", "method": {"name": "r²SCAN", "program": "dft", "known_error": "These runs use's own PAW data, which differ from the ground state's."}, "notes": ["The gradients are for atoms at rest. Vzz is the tensor's principal value of largest size. A coupling is the size of eQVzz/h, for the isotope's tabulated quadrupole moment Q (Stone, IAEA, INDC(NDS)-0833, 2021). A site's number counts its element's sites in the structure's order.", "Spin–orbit coupling is left out, which can move the gradients at and beside Au. In our tests it moved some heavy elements' by next to nothing, and Bi's in Bi₂Se₃ by over half."], "caution": "Some of these results are doubtful; see the notes after them.", "structure": {"cell": {"a": 5.399, "b": 12.892, "c": 13.441}, "sites": [["Ca", "4a", 0, 0, 0], ["Cu", "8e", 0.25, 0.25, 0], ["Au", "8d", 0.25, 0, 0.25], ["Au", "16m", 0, 0.1114, 0.397], ["Au", "16m", 0, 0.1782, 0.1621]], "relaxed_in": "r²SCAN", "starting_structure": "a calculated one from the Alexandria database"}, "values": {"sites": {"Ca": {"Vzz_1e21_V_per_m2": -0.29, "asymmetry": 0.26, "isotope": "43Ca", "quadrupole_coupling_size_MHz": 0.284, "highest_NQR_line_MHz": 0.06}, "Cu": {"Vzz_1e21_V_per_m2": 2.89, "asymmetry": 0.46, "isotope": "63Cu", "quadrupole_coupling_size_MHz": 15.4, "highest_NQR_line_MHz": 7.95}, "Au1": {"Vzz_1e21_V_per_m2": -19.0, "asymmetry": 0.41, "Vzz_axis": "at 22° to its shortest bond (to Au)", "isotope": "197Au", "quadrupole_coupling_size_MHz": 251, "highest_NQR_line_MHz": 129}, "Au2": {"Vzz_1e21_V_per_m2": -18.8, "asymmetry": 0.1, "Vzz_axis": "at 31° to its shortest bond (to Cu)", "isotope": "197Au", "quadrupole_coupling_size_MHz": 248, "highest_NQR_line_MHz": 124}, "Au3": {"Vzz_1e21_V_per_m2": 14.4, "asymmetry": 0.7, "Vzz_axis": "towards a neighbouring Au", "isotope": "197Au", "quadrupole_coupling_size_MHz": 191, "highest_NQR_line_MHz": 103}}}, "ground_state": {"method": "r²SCAN", "program": "dft", "energy_above_hull_meV_per_atom": 17, "magnetic_order": "none"}, "notes_on_the_results": {"notes": ["By Löwdin's projections in the DFT code, Au1's d orbitals hold 9.74 electrons, and dxy + dx²−y² − (dxz + dyz)/2 − dz² is +0.03, with z along the axis of Vzz; Au2's d orbitals hold 9.75 electrons, and dxy + dx²−y² − (dxz + dyz)/2 − dz² is +0.03, with z along the axis of Vzz; Au3's d orbitals hold 9.80 electrons, and dxy + dx²−y² − (dxz + dyz)/2 − dz² is 0.00, with z along the axis of Vzz. These counts move charge from anions to cations, so they compare only between sites with like neighbours, and to about 0.03 electron. A positive imbalance makes Vzz more positive, but uneven p orbitals, which aren't counted, often outweigh it.", "The gradient at Au1, Au2 and Au3 is less sure than the known error says. Those of linear gold(I) were 11 to 38% too small, and those of square-planar gold(III) up to 1.9 mm/s off, most of all where the measured one is near zero.", "At Ca and Cu, a coarser mesh of k-points may change the gradient by up to a quarter, or by 0.04 × 10²¹ V/m² where it is small."]}, "run_times": {"this_property": ["r²SCAN single point with electric field gradients (13 atoms, 864 k-points): 2.8 min on 4 vCPUs (Intel Xeon).", "r²SCAN single point with electric field gradients on a coarser k-mesh as a check (13 atoms, 384 k-points): 84 s on 4 vCPUs (Intel Xeon).", "r²SCAN single point (13 atoms, 384 k-points): 25 s on 16 vCPUs (Intel Xeon).", "Together these used 23 vCPU-minutes."]}}